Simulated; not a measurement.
{"formula": "Cu2TiV3(PO4)6", "space_group": "P1", "property": "magnetic ground state among collinear orders", "method": {"name": "r²SCAN+U (U = 1.4 eV on Ti and 1 eV on V)", "program": "dft", "known_error": "On oxides and halides with a U in our tests, it told rightly whether a magnet has a net moment or is an antiferromagnet in 158 of 184, missed measured ordered moments by 0.3 μB on average, and gave an order to 10 of 11 that really have none. Its competing phases and elements may have used any of our builds. Put on one zero, their energies agreed within 0.13 meV per atom in nine of ten, but about one magnetic run in fifty ended in another state."}, "notes": ["The moments are spins alone, and a site's is that within a sphere whose radius is about 0.4 of its atom's shortest bond.", "A label such as Cu2 counts that element's sites, in the structure's order.", "The polarisation is averaged over about 0.1 eV.", "r²SCAN binds monovalent Cu in oxides too weakly against divalent Cu and the metal, by about 0.1 eV for each Cu atom in our test against measurement. So it makes Cu₂O unstable against CuO and Cu, though the real one is stable.", "With a U, an order of the d orbitals can distort a crystal far more than it really does."], "caution": "Some of these results are doubtful; see the notes after them.", "structure": {"cell": {"a": 8.405, "b": 8.423, "c": 8.529, "alpha": 119.35, "beta": 90.63, "gamma": 119.42}, "sites": [["Cu", "1a", 0, 0, 0], ["Cu", "1a", 0.4938, 0.9923, 0.4972], ["Ti", "1a", 0.3605, 0.2882, 0.6526], ["V", "1a", 0.1416, 0.7189, 0.8659], ["V", "1a", 0.6438, 0.7188, 0.3664], ["V", "1a", 0.8584, 0.2843, 0.1514], ["P", "1a", 0.0461, 0.7895, 0.544], ["P", "1a", 0.2475, 0.4946, 0.047], ["P", "1a", 0.4602, 0.2092, 0.2568], ["P", "1a", 0.5433, 0.7956, 0.7583], ["P", "1a", 0.7551, 0.5101, 0.9728], ["P", "1a", 0.9539, 0.2137, 0.4713], ["O", "1a", 0.006, 0.5681, 0.3841], ["O", "1a", 0.0643, 0.8215, 0.7381], ["O", "1a", 0.0814, 0.3125, 0.0619], ["O", "1a", 0.1189, 0.194, 0.5134], ["O", "1a", 0.1883, 0.6184, 0.0089], ["O", "1a", 0.244, 0.97, 0.5593], ["O", "1a", 0.2651, 0.0303, 0.0929], ["O", "1a", 0.3068, 0.3724, 0.884], ["O", "1a", 0.3823, 0.8167, 0.8192], ["O", "1a", 0.411, 0.6661, 0.2393], ["O", "1a", 0.4477, 0.1788, 0.4221], ["O", "1a", 0.4998, 0.5697, 0.6964], ["O", "1a", 0.5023, 0.4322, 0.3207], ["O", "1a", 0.5602, 0.8246, 0.5933], ["O", "1a", 0.5898, 0.3345, 0.7803], ["O", "1a", 0.6219, 0.1854, 0.1936], ["O", "1a", 0.6938, 0.6304, 0.131], ["O", "1a", 0.7382, 0.9717, 0.9238], ["O", "1a", 0.7573, 0.0284, 0.4509], ["O", "1a", 0.8173, 0.3858, 0.0105], ["O", "1a", 0.8872, 0.8162, 0.5064], ["O", "1a", 0.9195, 0.6887, 0.9538], ["O", "1a", 0.9397, 0.1856, 0.2784], ["O", "1a", 0.9918, 0.4319, 0.6311]], "relaxed_in": "r²SCAN+U (U = 1.4 eV on Ti and 1 eV on V)", "starting_structure": "a calculated one from the Materials Project"}, "values": {"magnetic_order": "ferrimagnetic", "kind_of_order_is_decided_in_this_method": true, "net_moment_μB_per_formula_unit": 3.0, "magnetisation_T": 0.081, "site_moments_μB": {"Cu2": -0.45, "Cu1": -0.44, "V1": 1.18, "V3": 0.94, "V2": 1.18, "O14": -0.03, "O19": -0.03, "O22": -0.04, "O7": -0.03, "O3": -0.03}, "spin_polarisation_at_fermi_level_percent": 100, "whole_band_gap_of_the_insulating_spin_eV": 2.27, "list_of_orders": [{"order": "the ground state's order (spins opposed in all of the Cu1–V1 pairs at 2.91 Å, all of the Cu1–V3 pairs at 2.94 Å, none of the V2–V3 pairs at 4.47 Å, all of the Cu2–V1 pairs at 4.88 Å, all of the Cu1–V2 pairs at 4.89 Å and all of the Cu2–V1 pairs at 4.96 Å)", "energy_meV_per_magnetic_atom": 0}, {"order": "spins opposed in all of the Cu1–V1 pairs at 2.91 Å, all of the Cu1–V3 pairs at 2.94 Å, none of the V2–V3 pairs at 4.47 Å, all of the Cu2–V1 pairs at 4.88 Å, none of the Cu1–V2 pairs at 4.89 Å and none of the Cu2–V1 pairs at 4.96 Å", "energy_meV_per_magnetic_atom": 5.9}, {"order": "spins opposed in all of the Cu1–V1 pairs at 2.91 Å, all of the Cu1–V3 pairs at 2.94 Å, none of the V2–V3 pairs at 4.47 Å, none of the Cu2–V1 pairs at 4.88 Å, all of the Cu1–V2 pairs at 4.89 Å and all of the Cu2–V1 pairs at 4.96 Å", "energy_meV_per_magnetic_atom": 6.1}]}, "ground_state": {"method": "r²SCAN+U", "program": "dft", "energy_above_hull_meV_per_atom": 26}, "notes_on_the_results": {"notes": ["By their coarse meshes of k-points, the list's energies can be several meV off.", "The crystal's relaxation began in space group R3 with 36 atoms in the primitive cell, and didn't keep that symmetry.", "This is the lowest state found from 43 collinear starts. The list's distances and energies, per V, are from rougher runs with fewer k-points, on the structure relaxed from parallel spins. Some spins of a parallel start turned over by themselves, so there is no relaxed parallel state to compare with. The list leaves out further states, from +7.2 up.", "The electrons with a U may settle in several states, and this is the lowest that a search found in this cell. The orbitals with a U have less symmetry than the starting structure, and the atoms were free to follow.", "It is a half-metal, with its gap in the minority spin.", "The crystal comes out as a metal with its U, which suits insulators: a U favours moments, and an order of charges or orbitals that would open a gap can be missed."]}}